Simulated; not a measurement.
{"formula": "CaSiAs2", "space_group": "I-42d", "property": "refractive index and optical absorption", "method": {"name": "r²SCAN by independent particles, moved to HSE06's gap, without excitons, local fields, phonons or spin–orbit coupling", "program": "dft", "known_error": "In our tests on 54 crystals with direct gaps over 1.2 eV, it missed the refractive index measured below the gap by 3% on average, while Abbe numbers were about a quarter too high, and absorption near the edge was often only half the measured."}, "notes": ["The onsets share the error of HSE06's gap. In our tests on 150 semiconductors to which it gave 1 to 4 eV, HSE06 missed the measured gap by 0.3 eV on average, and was up to about 1 eV too narrow in ionic ones.", "The remaining notes are on the crystal's structure and ground state.", "The gap in r²SCAN is typically 20 to 30% too narrow, by our tests."], "values": {"refractive_index_at_long_wavelengths": 3.06, "electronic_permittivity": 9.37, "refractive_index_at_589_nm": 3.52, "refractive_index_at_589_nm_by_polarisation": {"across c": 3.57, "along c": 3.41}, "birefringence_at_long_wavelengths": 0.197, "birefringence_at_589_nm": 0.16, "abbe_number": null, "onset_of_direct_absorption_at_1_per_μm_eV": 2.37, "onset_above_band_gap_eV": 0.82, "onset_of_direct_absorption_at_10_per_μm_eV": 2.76, "direct_absorption_at_589_nm_per_μm": 0, "efficiency_of_an_ideal_solar_cell_0.5_μm_thick_by_direct_absorption_percent": 8.9}, "structure": {"cell": {"a": 6.816, "c": 8.319}, "sites": [["Ca", "4a", 0, 0, 0], ["Si", "4b", 0, 0, 0.5], ["As", "8d", 0.322, 0.25, 0.125]], "relaxed_in": "r²SCAN", "starting_structure": "a calculated one from the Alexandria database"}, "ground_state": {"method": "r²SCAN", "program": "dft", "energy_above_hull_meV_per_atom": 73, "magnetic_order": "none"}, "notes_on_the_results": {"notes": ["Every transition is moved up by 0.29 eV, which makes the least direct gap 2.09 eV, as in HSE06. The band gap in HSE06 is 1.55 eV, and without phonons nothing is absorbed between the two.", "The transition across r²SCAN's least direct gap, at Γ, is forbidden or nearly so: its Kane energy 2|p|²/m is under 0.01 eV. The first transition at that point whose mean Kane energy is 1 eV or more lies 0.25 eV higher.", "Some polarisation reaches 1 per μm at 2.35 eV, and at 2.44 eV all of them do, a spread of 0.10 eV. By axis, it is first reached at 2.44 eV across c and 2.35 eV along c.", "Up to 9 eV, the mean ε₂, smoothed by 0.1 eV, has a peak of 19 at 3.8 eV.", "The mean index rises by 0.5541 from 656 to 486 nm, for an Abbe number of 4.6, which doesn't count, since the crystal absorbs at or near those wavelengths.", "Sunlight (AM1.5G) offers 27.4 mA/cm² above the band gap of 1.55 eV, of which a film 500 nm thick on a mirror, with no reflection at its front, absorbs 8.0 by direct transitions. With only the radiative loss of a perfect absorber with that gap, a film's efficiency would be 8.9%. With so indirect a gap a real film also absorbs with a phonon's help, as silicon does, and could be far more efficient."]}, "run_times": {"this_property": ["HSE06 single point with band energies (8 atoms, 5×5×5 k-mesh, bands at 4 k-points): 45 s on 16 vCPUs (AMD EPYC).", "r²SCAN single point with independent-particle optics, 2 runs (8 atoms, 5×5×5 k-mesh): 12 s (1 k-point for the optics, 25 empty bands) and 64 s (46 empty bands, k·p interpolation between the k-points) on 4 vCPUs (AMD EPYC).", "Together these used 17 vCPU-minutes."]}}